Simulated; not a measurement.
{"property": "binding of a point defect to a dislocation", "host": "GaP", "host_structure": "zinc-blende", "dislocation": "90° Shockley partial", "burgers_vector": "1/6⟨112⟩, 2.23 Å long", "line": "⟨110⟩", "glide_plane": "{111}", "core": "Ga core", "form": "glide set, with the double-period reconstruction", "defect": "Si in place of Ga", "series": ["Substitutes for Ga, and its vacancy, at the 90° Shockley partial (Ga core; double period) in GaP, by defect", "Si in place of Ga at the dislocations of GaP, by dislocation"], "definition": "The defect's energy in the perfect crystal less that at its best place found at the core, each over the same cell without it, so that a positive value means attraction. The defect is defined by the atoms added and removed, and may take any shape. The main value has the Fermi level at the middle of each method's own gap, and on each side the charge that HSE06 makes stable there, among those found. The cores' own bands keep their filling.", "cell": "A periodic cell of 576 atoms, 15.4 Å long along the line, has two straight dislocations of opposite sign, joined by a ribbon of intrinsic stacking fault. Each lies 19 Å from the nearest other, and the cell was strained to cancel its mean stress, except along the line. The two cores are chemically unlike, and can carry opposite charges, which shifts each one's electrostatic potential. One dislocation takes the defect.", "method": "Plane-wave PAW DFT in our DFT code, at 0 K, with no vibrations or spin–orbit coupling. Every run has a cutoff of 330 eV (the middle of its fade, and below the program's default for many elements) and Gaussian smearing of 0.01 eV. r²SCAN relaxed the structures, at its own lattice. The values in HSE06 and a dielectric-dependent r²SCAN hybrid (10.7% exact exchange, which is 1/ε∞ in r²SCAN) are single points on those. Each supercell's energy follows our DFT code's search for lower electronic states, magnetic ones included. The reference is a perfect supercell of 576 atoms with the same length along the line. Forces are under 0.02 eV/Å, at the k-point (¼, ¼, ¼). Charged cells have Kumagai and Oba's correction, with r²SCAN's static permittivity (a mean of 11.4), and the two cells are aligned by the potential at the atoms farthest from the cores. A charge counts only where our own test finds its carriers bound to the defect, and not spread through the cell or along a core. A carrier that only a hybrid's own relaxation would trap is missed.", "search": "At the core the learned potential PET-MAD made 64 relaxations, from unlike sites and from random leaps. At each charge of the main search another learned potential relaxed 44 starts. DFT relaxed 22 structures: the lowest of those and some sites picked for their strain or bonding, and at other charges its own lowest and some with a bond opened. The perfect crystal was searched likewise, with 7 in DFT.", "known_errors": "This kind of calculation missed its small check against measurements. In Si, r²SCAN binds neutral O 44% and neutral B 90% more strongly than measured, and neutral Au 53% more weakly, though measurements average over sites. A weaker check of sites, mostly against images of nitride alloys, passed with 9 of 10: in eight cases in GaN, AlN and diamond (four from one experiment) r²SCAN puts the solute on the observed side of the core, as its size alone would, and in GaN it picks the dislocation that gathers more Al, but not the one that gathers more Mg. Binding energies in other hosts, and the charge levels, are unchecked. In 15 repeats, a cell with 1.8 times the atoms changed r²SCAN's binding by 0.025 eV (3%) on average, and by up to 0.08 eV (20%) for a charged dopant in GaAs. In 5, a longer line changed it by 0.016 eV (1%) on average. In 29 random cases, two searches from different seeds, one twice as wide and neither with exchanges of atoms, gave main values within 0.05 eV in 25. For a vacancy and an interstitial in SiC they differed by 0.6 and 0.7 eV (19 and 66%). In 6 cases the energy at some charge differed by over 0.1 eV, so the other charges and the levels are less sure. On 67 bindings in 14 semiconductors, r²SCAN in VASP differed by 0.024 eV (2%) on average, and at most by 0.18 eV (43%), for Cu in InP. That leaves out five in which VASP ended in another spin state, and those in which it gave no value. In 58 tests of r²SCAN, PBEsol and RPBE on small cells, these settings gave forces within 0.5% of those at 600 eV with the default cores.", "doubts": ["A charged defect's binding here includes the electrostatic potential of a charged line, which depends on the distance to the other core, and in a real crystal on its screening."], "charge": {"at_the_core": 1, "in_the_perfect_crystal": 1}, "binding_energy_eV": {"r²SCAN": 0.75, "HSE06": 0.77, "dielectric-dependent r²SCAN hybrid": 0.78}, "agreement": "All find attraction. They span 0.03 eV, or 4% of their mean size.", "by_charge": {"+3": {"r²SCAN at the core": "3 P + 1 Ga at 2.26–2.49 Å, 0.0 μB, but not stable while the clean core is neutral, so the core itself may hold these carriers", "r²SCAN in the perfect crystal": "not calculated"}, "+2": {"r²SCAN at the core": "3 P + 1 Ga at 2.26–2.48 Å, 1.0 μB, but not stable while the clean core is neutral, so the core itself may hold these carriers", "r²SCAN in the perfect crystal": "not calculated"}, "+1": {"r²SCAN at the core": "3 P + 1 Ga at 2.26–2.48 Å, 0.0 μB", "r²SCAN in the perfect crystal": "4 P at 2.29 Å, 0.0 μB", "binding_eV": {"r²SCAN": 0.75, "HSE06": 0.77}}, "0": {"r²SCAN at the core": "changes the other dislocation's bonds, probably by passing carriers to it", "r²SCAN in the perfect crystal": "leaves electrons in a band"}, "−1": {"r²SCAN at the core": "changes the other dislocation's bonds, probably by passing carriers to it", "r²SCAN in the perfect crystal": "3 P at 2.28 Å, 0.0 μB, and metastable, as freeing carriers to a band gains 0.39 eV"}, "−3": {"r²SCAN at the core": "not calculated", "r²SCAN in the perfect crystal": "leaves electrons in a band"}}, "charge_levels": {"about": "Transitions between the charges that count, in eV above the perfect crystal's valence edge, so with no shallow, hydrogen-like ones. HSE06 has only the charges that r²SCAN makes stable in or near its gap, at the core or in the crystal. The core's are given only within the window in which the clean core stays neutral, as judged by the clean array's bands and by opening a bond to trap two carriers.", "r²SCAN": {"crystal's_gap": 1.85, "in_the_perfect_crystal": "none found", "window": [0.45, 1.27], "at_the_core": "none found", "binding_eV_with_the_Fermi_level_at_the_window's_ends": [0.75, 0.75]}, "HSE06": {"crystal's_gap": 2.23, "in_the_perfect_crystal": "none found", "window": [0.75, 1.72], "at_the_core": "none found", "binding_eV_with_the_Fermi_level_at_the_window's_ends": [0.77, 0.77]}}, "by_place": {"about": "r²SCAN's binding at each unlike place that it relaxed, with the charge +1 there and in the perfect crystal.", "columns": ["x from the core's middle (Å)", "y", "the clean site's volume (% over the crystal's)", "nearest atoms", "binding (eV)"], "rows": [[-0.7, 0.8, 1.6, "3 P + 1 Ga at 2.26–2.48 Å", 0.75], [2.8, 0.8, 5.8, "3 P + 1 Ga at 2.26–2.52 Å", 0.71], [2.1, 3.8, -5.1, "4 P at 2.24–2.28 Å", 0.62], [-1.2, 3.8, -4.6, "4 P at 2.24–2.27 Å", 0.61], [-1.2, 3.8, -4.9, "4 P at 2.25–2.29 Å", 0.58], [-0.3, -2.5, 7.1, "4 P at 2.29–2.37 Å", 0.02], [8.9, -8.9, 0.0, "4 P at 2.28–2.29 Å", 0.0, "between the dislocations"]]}, "structures_in_r²SCAN": {"about": "Of the main states. Atoms are given in Å from the guest, with z along the line, and at the core y normal to {111}. The crystal's nearest neighbours are 2.36 Å apart. A Löwdin charge depends on its basis, and suits only a comparison of the two places.", "clean_core": {"period_ang": 7.71, "in_7.71_ang_of_line": {"rings_of_3_4_5_or_7_atoms": {"5": 4, "7": 8}, "atoms_without_their_four_usual_neighbours": {"Ga bonded to 1 Ga and 3 P": 4}}, "shortest_and_longest_bonds_ang": {"Ga–P": [2.31, 2.51], "Ga–Ga": [2.46, 2.46]}, "least_and_greatest_bond_angle_deg": [93, 137]}, "at_the_core": {"ang_from_the_core's_middle": 1.0, "side": "the extra half-plane's (compressed)", "clean_site's_Voronoi_volume_percent_over_the_crystal's": 1.6, "clean_site's_neighbours": {"Ga": 1, "P": 3}, "electron's_potential_energy_at_the_clean_site_over_the_far_atoms'_eV": 0.81, "nearest_atoms": "3 P + 1 Ga at 2.26–2.48 Å", "ang_off_its_site": 0.05, "host_atoms_that_moved_over_0.3_bonds": 0, "Lowdin_charge_e": 0.32, "moment_added_to_the_cell_muB": 0.0, "charge_correction_eV": 0.07, "atoms": ["Si 0.00 0.00 0.00", "P 1.31 -0.92 -1.59", "P 0.55 2.17 0.46", "P -0.16 -0.96 2.10", "Ga -2.24 -0.01 -1.06", "Ga -0.48 3.05 -1.45", "Ga -2.38 -0.20 2.56", "Ga 0.77 -3.26 -1.40", "P -3.47 -1.00 0.66", "P -2.67 2.28 -1.35", "Ga 3.57 -0.21 -1.28", "Ga -0.47 3.00 2.44", "Ga 1.23 -0.03 3.79", "Ga 1.20 0.00 -3.90", "Ga 2.79 2.94 0.56", "P 0.60 2.24 -3.38", "Ga 0.46 -3.30 2.39", "P -2.64 2.17 2.50"]}, "in_the_perfect_crystal": {"nearest_atoms": "4 P at 2.29 Å", "ang_off_its_site": 0.0, "host_atoms_that_moved_over_0.3_bonds": 0, "Lowdin_charge_e": 0.47, "moment_added_to_the_cell_muB": 0.0, "charge_correction_eV": 0.07, "atoms": ["Si 0.00 0.00 0.00", "P -2.15 -0.76 0.00", "P 0.00 2.29 0.00", "P 1.08 -0.76 1.87", "P 1.08 -0.76 -1.87", "Ga -1.12 3.13 1.95", "Ga -3.33 0.02 -1.95", "Ga -3.33 0.02 1.95", "Ga 3.35 0.02 1.91", "Ga -1.12 3.13 -1.95", "Ga 1.10 -3.16 -1.91", "Ga 2.25 3.13 0.00", "Ga 1.10 -3.16 1.91", "Ga 3.35 0.02 -1.91", "Ga -2.20 -3.17 0.00", "Ga -0.02 0.02 3.86", "Ga -0.02 0.02 -3.86"]}}, "run_times": ["r²SCAN relaxation of the host alone in the dipole's cell, with a search for lower electronic states, in our DFT code (576 atoms): 44 s on one H200.", "a search of a defect's sites and shapes, with the learned potential PET-MAD, 2 runs (576 atoms): 162 to 246 s each on 16 vCPUs (Intel Xeon).", "r²SCAN relaxation of the defect in the dipole's cell, with a search for lower electronic states, in our DFT code, 22 runs (576 atoms): 43 to 146 s each on one H100.", "relaxations with a learned potential, and not DFT, 9 runs (576 atoms): 4 to 11 s each on one shared H100.", "r²SCAN relaxation of the host after the guest has left, in the dipole's cell, with a search for lower electronic states, in our DFT code (576 atoms): 61 s on one H100.", "HSE06 single point of the defect in the dipole's cell, with a search for lower electronic states, in our DFT code, 3 runs (576 atoms): 86 to 90 s each on one H100.", "HSE06 single point of the host alone in the dipole's cell, with a search for lower electronic states, in our DFT code (576 atoms): 79 s on one H200.", "r²SCAN relaxation of carriers that the clean core traps, in the dipole's cell, with a search for lower electronic states, in our DFT code, 2 runs (576 atoms): 54 to 75 s each on one H200.", "HSE06 single point of carriers that the clean core traps, in the dipole's cell, with a search for lower electronic states, in our DFT code (576 atoms): 81 s on one H200.", "dielectric-dependent r²SCAN hybrid single point of the defect in the dipole's cell, with a search for lower electronic states, in our DFT code (576 atoms): 117 s on one H100.", "dielectric-dependent r²SCAN hybrid single point of the host alone in the dipole's cell, with a search for lower electronic states, in our DFT code (576 atoms): 105 s on one H200.", "r²SCAN relaxation of the host alone in the perfect supercell, with a search for lower electronic states, in our DFT code (576 atoms): 35 s on one H200.", "r²SCAN relaxation of the defect in the perfect supercell, with a search for lower electronic states, in our DFT code, 7 runs (576 atoms): 42 to 114 s each on one H100.", "HSE06 single point of the defect in the perfect supercell, with a search for lower electronic states, in our DFT code, 2 runs (576 atoms): 91 to 101 s each on one H100.", "HSE06 single point of the host alone in the perfect supercell, with a search for lower electronic states, in our DFT code (576 atoms): 79 s on one H200.", "dielectric-dependent r²SCAN hybrid single point of the defect in the perfect supercell, with a search for lower electronic states, in our DFT code (576 atoms): 126 s on one H100.", "dielectric-dependent r²SCAN hybrid single point of the host alone in the perfect supercell, with a search for lower electronic states, in our DFT code (576 atoms): 112 s on one H200."]}